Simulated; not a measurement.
{"formula": "SrSnSe2F", "space_group": "P4/nmm", "property": "Bader charges", "method": {"name": "r²SCAN, with Bader's analysis of the density", "program": "our DFT code", "known_error": "In our tests on over 100 crystals, our DFT code's and VASP's mean charges of an element differed by 0.01 e in the median, and by about 0.3 e at most, in perchlorates, where our DFT code's match a calculation with all the electrons."}, "notes": ["Sites are numbered by element in the order of the structure's list, and are given only where an element's atoms differ by 0.05 e or more.", "A Bader charge is not an oxidation state: in a salt it's usually smaller, and in an alloy it also counts how the atoms share the space.", "Our own script averages the atoms' charges, and gives any maximum of the density on a bond between two like atoms of a non-metal or metalloid to those atoms.", "Electrons between the atoms, as in an electride, count as an atom's unless the density has a maximum there.", "The values leave out spin–orbit coupling."], "structure": {"origin_choice": 2, "cell": {"a": 4.001, "c": 15.12}, "sites": [["Sr", "2c", 0.25, 0.25, 0.0963], ["Sn", "2c", 0.25, 0.25, 0.6427], ["Se", "2c", 0.25, 0.25, 0.3975], ["Se", "2c", 0.25, 0.25, 0.8101], ["F", "2a", 0.75, 0.25, 0]], "relaxed_in": "r²SCAN", "starting_structure": "a calculated one from the Alexandria database"}, "values": {"mean_charges_e": {"Sr": 1.62, "Sn": 1.09, "Se": -0.92, "F": -0.86}, "charges_of_unlike_sites_e": {"Se1": -0.75, "Se2": -1.1}, "mean_basin_volumes_Å3": {"Sr": 17.1, "Sn": 22.2, "Se": 34.0, "F": 13.7}}, "ground_state": {"method": "r²SCAN", "program": "our DFT code", "energy_above_hull_meV_per_atom": 44, "magnetic_order": "none"}, "run_times": {"this_property": ["Our DFT code, r²SCAN single point with Bader charges (10 atoms, 392 k-points): 25 s on 4 vCPUs (AMD EPYC)."]}}